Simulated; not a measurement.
{"formula": "KMnF4", "space_group": "P2_1/c", "property": "refractive index and optical absorption", "method": {"name": "r²SCAN+U by independent particles, moved to HSE06's gap, without excitons, local fields, phonons or spin–orbit coupling", "program": "dft", "known_error": "We have no test on magnets, and in our tests on 54 other crystals with direct gaps over 1.2 eV, it missed the refractive index measured below the gap by 3% on average."}, "notes": ["In a magnet one shift for all transitions is crude, and those within an ion's own shell, which colour many such crystals, are missing.", "The onsets share the error of HSE06's gap. In our tests on 44 magnetic insulators of 3d metals, HSE06 missed the measured gap, mostly an edge of absorption, by 0.7 eV on average, and was usually too wide.", "Coordinates of k are in the reciprocal axes of the conventional cell.", "The remaining notes are on the crystal's structure and ground state.", "In our tests on five chlorides and bromides, the gap in r²SCAN with a U was up to 1.5 eV too narrow. We have tested no fluoride, whose gap may be several eV too narrow.", "r²SCAN+U can choose the wrong magnetic order, or give one to a crystal that really has none."], "caution": "The crystal's structure or ground state is in some doubt; see the notes after the results.", "structure": {"cell": {"a": 5.753, "b": 7.673, "c": 7.731, "beta": 90.62}, "sites": [["K", "4e", 0.4867, 0.1932, 0.2466], ["Mn", "2a", 0, 0, 0], ["Mn", "2c", 0, 0, 0.5], ["F", "4e", 0.0978, 0.5205, 0.2332], ["F", "4e", 0.1214, 0.2305, 0.0018], ["F", "4e", 0.2907, 0.5624, 0.9338], ["F", "4e", 0.2896, 0.5785, 0.5555]], "relaxed_in": "r²SCAN+U (U = 1.7 eV on Mn)", "starting_structure": "a measured one from the Crystallography Open Database"}, "values": {"refractive_index_at_long_wavelengths": 1.53, "electronic_permittivity": 2.36, "refractive_index_at_589_nm": 1.56, "refractive_index_at_589_nm_by_polarisation": {"along b": 1.55, "at 36° from c": 1.55, "at 36° from a": 1.58}, "birefringence_at_long_wavelengths": 0.039, "birefringence_at_589_nm": 0.033, "abbe_number": 26, "onset_of_direct_absorption_at_1_per_μm_eV": 3.73, "onset_above_band_gap_eV": 0.01, "onset_of_direct_absorption_at_10_per_μm_eV": 4.17, "direct_absorption_at_589_nm_per_μm": 0, "efficiency_of_an_ideal_solar_cell_0.5_μm_thick_by_direct_absorption_percent": 0.5}, "ground_state": {"method": "r²SCAN+U", "program": "dft", "energy_above_hull_meV_per_atom": 0, "magnetic_order": "ferromagnetic", "kind_of_order_is_decided_in_this_method": false}, "notes_on_the_results": {"notes": ["Every transition is moved up by 1.67 eV, which makes the least direct gap 3.73 eV, as in HSE06. That is also its band gap, to within 0.02 eV.", "The transition across r²SCAN+U's least direct gap, at the zone-boundary point k = (0.5, 0, 0), is forbidden or nearly so: its Kane energy 2|p|²/m is under 0.01 eV. No transition at that point up to 3.0 eV higher has a mean Kane energy of 1 eV.", "Some polarisation reaches 1 per μm at 3.73 eV, and each has done so by 5.34 eV. But they don't all reach it at once until 5.52 eV.", "Up to 11 eV, the mean ε₂, smoothed, has peaks of 0.92 at 4.3 eV, 1.2 at 7.0 eV, 1.9 at 7.8 eV and 2.0 at 8.8 eV.", "The remaining notes are on the crystal's structure and ground state.", "The magnetic order is undecided, since the lowest states are too close to rank with confidence."]}, "run_times": {"this_property": ["HSE06 single point with band energies (24 atoms, 24 k-points, bands at 5 k-points, spin-polarised): 69 s on 16 vCPUs (AMD EPYC).", "r²SCAN+U single point with independent-particle optics, 2 runs (24 atoms, 128 k-points, spin-polarised): 71 s (1 k-point for the optics, 55 empty bands) and 30 min (93 empty bands) on 16 vCPUs (AMD EPYC).", "Together these used 8.6 vCPU-hours."]}}